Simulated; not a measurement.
{"formula": "MnPt", "space_group": "P4/mmm", "property": "pair of antisites", "of": {"defect": "Mn and Pt on each other's sites", "charge": 0}, "method": {"name": "r²SCAN supercell, relaxed in a fixed cell", "program": "dft", "known_error": "It wasn't checked against measurement; in seven tests a larger cell changed it by up to 0.34 eV, and may change it by more where the two atoms aren't neighbours or leave their sites."}, "notes": ["Two nearby atoms of unlike elements, from among Mn and Pt, were exchanged in an antiferromagnetic supercell of 48 atoms that repeats every 9.3 Å, and all atoms were relaxed in the fixed cell.", "The values leave out spin–orbit coupling.", "The remaining notes are on the crystal's structure and ground state.", "r²SCAN can give a metal moments that are too large, or that the real one lacks, and can choose the wrong order.", "r²SCAN's large moments on Mn made several metals' volumes over 5% too large in our tests."], "structure": {"cell": {"a": 2.834, "c": 3.659}, "sites": [["Mn", "1a", 0, 0, 0], ["Pt", "1d", 0.5, 0.5, 0.5]], "relaxed_in": "r²SCAN", "starting_structure": "a measured one from the Crystallography Open Database"}, "values": {"energy_to_exchange_two_nearby_atoms_eV": 1.86}, "ground_state": {"method": "r²SCAN", "program": "dft", "energy_above_hull_meV_per_atom": 0, "magnetic_order": "antiferromagnetic"}, "notes_on_the_results": {"notes": ["The pair is Mn–Pt (2.71 Å), whose exchange takes 1.86 eV.", "The mean distance to the atoms that were nearest to each site goes from 2.75 to 2.76 Å with Pt on Mn's site and from 2.75 to 2.75 Å with Mn on Pt's site.", "The exchanged atoms' moments: Mn −3.8 μB, against −4.0 on its own site. Each is counted in a sphere whose size follows the atom's shortest bond, so part of a change can come from that. It has a net moment of 0.60 μB.", "A learned potential (PET-OMat) gave DFT its first guess, and found no other low minimum by pushing the atoms around this pair, leaving aside any in which it goes back."]}, "run_times": {"this_property": ["The learned potential PET-OMat, relaxations of a supercell with an antisite pair (48 atoms, 1 defect position): 16 s on 16 vCPUs (Intel Xeon).", "r²SCAN relaxation in a fixed cell, 2 runs (48 atoms, 3×3×3 k-mesh, spin-polarised, 4 steps): 26 to 28 min each on 16 vCPUs.", "r²SCAN single point, 3 runs (48 atoms, 3×3×3 k-mesh, spin-polarised): 5.2 to 9.4 min each on 16 vCPUs, summing to 23 min.", "r²SCAN single point, 2 runs (4 atoms, spin-polarised): 7 s (324 k-points) and 24 s (2,592 k-points) on 4 vCPUs (AMD EPYC).", "r²SCAN single point (48 atoms, 216 k-points, spin-polarised): 2.2 h on 32 vCPUs (Intel Xeon).", "Together these used 91 vCPU-hours.", "Its runs, timed or not, include those on the perfect crystal."]}}